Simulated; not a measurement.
{"formula": "YCoGe", "space_group": "Pnma", "property": "surface energy and work function", "of": {"face": "(1 0 1)", "termination": "YGe, with Y at 0.12 Å beneath it as cut"}, "method": {"name": "r²SCAN on a slab", "program": "dft", "known_error": "In our r²SCAN tests on four faces of Fe and Ni, work functions were 0.25 to 1.0 eV too low, and Fe's mean surface energy matched measurement; other magnets' are untested."}, "notes": ["The slab was started in the crystal's magnetic order, and no other was tried at the face.", "The surface stress is rough: in our test on one face of a metal, it went from 0.8 to 1.9 N/m with the mesh and the thickness.", "The moments are sizes, for each element's outermost atoms, however deep those lie. Each is within a sphere whose radius is about 0.4 of its atom's shortest bond, so a change in that bond at the face changes the value by that alone.", "The cut breaks 14.1 Y–Co (3.00 to 3.44 Å), 14.1 Y–Ge (2.99 to 3.07 Å), 14.1 Y–Y (3.56 to 3.64 Å) and 4.7 Co–Ge (2.63 Å) bonds per nm², for the two new faces together.", "The slab is bare and stoichiometric. A learned potential (PET-OMat) chose its cut and starting positions, from which r²SCAN relaxed it. A reconstruction may have been missed, and no other thickness was tried.", "The remaining notes are on the crystal's structure and ground state.", "A real form can lie above another if it is made at high pressure or temperature. DFT can also misrank two forms, as r²SCAN puts rutile above anatase, and hcp Co above bcc.", "r²SCAN puts the magnetic metals Cr, Fe and Co too low in energy beside many of their compounds, so one that has been made can seem unstable, most of all where that element is among its competing phases.", "A non-collinear magnetic order, of which none was calculated, may be lower.", "r²SCAN can give a metal moments that are too large, or that the real one lacks, and can choose the wrong order."], "caution": "The crystal's structure or ground state is in some doubt; see the notes after the results.", "values": {"surface_energy_J_per_m2": 1.13, "work_function_eV": 2.98, "tensile_surface_stress_averaged_over_directions_N_per_m": 1.5, "outer_atoms_move_out_from_slab_middle_A": {"Ge": -0.08, "Y": -0.06}, "moment_within_spheres_of_topmost_atoms_μB": {"Co": 1.3}, "their_moment_within_spheres_in_the_crystal_μB": {"Co": 1.35}}, "structure": {"cell": {"a": 6.978, "b": 4.244, "c": 7.235}, "sites": [["Y", "4c", 0.0136, 0.25, 0.2017], ["Co", "4c", 0.3448, 0.25, 0.9374], ["Ge", "4c", 0.2041, 0.25, 0.6003]], "relaxed_in": "r²SCAN", "starting_structure": "a calculated one from the Materials Project", "slab": {"atoms": 72, "thickness_A": 15.1, "surface_cell": {"a": 8.49, "b": 10.05, "gamma": 89.7}}}, "ground_state": {"method": "r²SCAN", "program": "dft", "energy_above_hull_meV_per_atom": 26, "magnetic_order": "antiferromagnetic"}, "notes_on_the_results": {"notes": ["The remaining notes are on the crystal's structure and ground state.", "Another structure of this formula, one built by analogy with a form of CeCoGe, in space group P4/nmm, lies 19 meV per atom below the crystal.", "In its magnetic order, a distortion strains the crystal by up to 0.4% and shifts atoms by up to 0.02 Å, which is averaged out in the structure that is given."]}, "run_times": {"this_property": ["The learned potential PET-OMat, first guess at the structure, which DFT may not use (24 atoms): 9 s on 4 vCPUs (Intel Xeon).", "The learned potential PET-OMat, screening and relaxations of candidate slabs, 4 runs: from 11 s (at most 100 atoms) to 3.2 min (at most 96 atoms, 11 faces) on 16 vCPUs, summing to 6.0 min.", "r²SCAN relaxation in a fixed cell (72 atoms, 20 k-points, spin-polarised, cell with vacuum, 6 steps): 9 s on one H100 GPU.", "r²SCAN single point, 2 runs (spin-polarised): 4.5 min (72 atoms, 42 k-points, cell with vacuum) and 6.6 min (24 atoms, 546 k-points) on 16 vCPUs.", "r²SCAN relaxation in a fixed cell, 4 runs (48 atoms, spin-polarised, cell with vacuum): from 4.2 min (30 k-points, 6 steps) to 4.7 min (25 k-points, 6 steps) on 16 vCPUs (Intel Xeon), summing to 18 min.", "r²SCAN single point, 6 runs (spin-polarised): from 2.3 min (24 atoms, 504 k-points) to 15 min (48 atoms, 56 k-points, cell with vacuum) on 16 vCPUs, summing to 39 min.", "Together these used 20 vCPU-hours and 9 s of an H100.", "These runs were for 5 cuts of its faces together."]}}